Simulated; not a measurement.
{"formula": "Mg2(BO3)F", "space_group": "Pnma", "property": "point defect", "of": {"defect": "Fe on Mg's site", "site": ["Mg", "4c", 0.1017, 0.25, 0.1813]}, "method": {"name": "r²SCAN supercell at one k-point, searched from several starting structures in PBEsol, corrected for its size, and set against HSE06's band edges", "program": "VASP 6.6.1, with our DFT code for the band edges and the permittivity, and pydefect 0.10.1 for the correction", "known_error": "Twenty-nine levels of Ti to Cu, nearly all in tetrahedral semiconductors, were 0.2 eV from measured ones on average, but both in gaps of over 3.5 eV were 0.8 too high; formation energies were 0.5 eV off for Schottky and Frenkel pairs, nearly all in halides, and a like calculation of neutral oxygen vacancies was 0.8 eV off."}, "notes": ["An electron that might trap itself beside it wasn't sought. Only the nearest neighbours are listed, so longer bonds may be left out.", "The remaining notes are on the crystal's structure and ground state.", "The gap in r²SCAN is typically 20 to 30% too narrow, by our tests."], "caution": "Some of these results are doubtful; see the notes after them.", "values": {"stable_charges": null, "transition_levels": null, "formation_energy_with_fermi_level_at_valence_band_top_eV": null, "formation_energy_with_fermi_level_in_mid_gap_eV": null}, "structure": {"cell": {"a": 9.328, "b": 3.091, "c": 9.41}, "sites": [["Mg", "4c", 0.1017, 0.25, 0.1813], ["Mg", "4c", 0.1345, 0.25, 0.57], ["B", "4c", 0.173, 0.25, 0.87], ["O", "4c", 0.0285, 0.25, 0.8571], ["O", "4c", 0.2387, 0.25, 0.0025], ["O", "4c", 0.2569, 0.25, 0.7483], ["F", "4c", 0.0081, 0.25, 0.39]], "relaxed_in": "r²SCAN", "starting_structure": "a measured one from the Crystallography Open Database"}, "ground_state": {"method": "r²SCAN", "program": "our DFT code", "energy_above_hull_meV_per_atom": 4, "magnetic_order": "none"}, "notes_on_the_results": {"notes": ["Charges from +2 to −4 were calculated, in a supercell of 112 atoms whose images lie 11.2 Å apart. There, at one mean-value k-point, away from Γ, VASP relaxed 43 defect structures with PBEsol, and then, with r²SCAN, the best at each charge that the defect held. A relaxation stops, often at its first step in the second functional, once it is predicted to gain under 4 meV more in the first or 8 meV in the second, and that gain is counted. One that runs out of steps may have up to 50 meV left. The size correction (after Kumagai and Oba) uses a static permittivity of 5.9 to 9.1 by axis. Of two sites it is on the one that is lowest at a charge of 0, by 0.04 eV in PBEsol. Its other charges were started only there, and on another site its levels may differ.", "The band edges are HSE06's, by our DFT code, 6.5 eV apart. Aligned by the mean electrostatic potential, HSE06's valence-band top lies 0.91 eV below r²SCAN's, and its conduction-band bottom 0.25 eV above r²SCAN's, whose gap is 5.38 eV with the supercell's settings. Unless it is said below, a deep level stays put while those edges move, so its depth changes by that edge's shift.", "The defect's levels aren't settled, since at a charge of 0, −1 and −3 a run didn't finish or didn't settle.", "The study goes on without counting those runs of the defect, so none of the numbers below is settled. As the Fermi level rises through the gap, the defect's charge goes from +2 to +1, then 0, then −1, then −2. (+2/+1) lies 0.21 eV above the valence-band top and 6.33 eV below the conduction-band bottom. (+1/0) lies 3.04 eV above the valence-band top and 3.50 eV below the conduction-band bottom. (0/−1) lies 5.48 eV above the valence-band top and 1.06 eV below the conduction-band bottom. (−1/−2) lies 6.47 eV above the valence-band top and 0.07 eV below the conduction-band bottom.", "At a charge of 0, with four unpaired electrons and 94% of the atoms' spin on one Fe, it has 5 O at 2.04 to 2.23 Å and 1 F at 2.24 Å, where Mg had 5 O at 2.00 to 2.13 Å and 1 F at 2.15 Å. At a charge of −1, with three unpaired electrons and 92% of the atoms' spin on one Fe, it has 2 O at 1.89 Å, where Mg had 5 O at 2.00 to 2.13 Å and 1 F at 2.15 Å (of which 3 O are now 2.41 to 3.13 Å away and 1 F is now 2.62 Å away), and lies 1.0 Å off the site. At a charge of +1, with five unpaired electrons and 86% of the atoms' spin on one Fe, it has 5 O at 1.92 to 2.07 Å and 1 F at 2.24 Å, where Mg had 5 O at 2.00 to 2.13 Å and 1 F at 2.15 Å. At a charge of +2, with four unpaired electrons and 85% of the atoms' spin on one Fe, it has 5 O at 1.83 to 2.08 Å and 1 F at 2.22 Å, where Mg had 5 O at 2.00 to 2.13 Å and 1 F at 2.15 Å. At a charge of −2, with two unpaired electrons and 89% of the atoms' spin on one Fe, it has 2 O at 1.90 Å and 2 B at 2.06 Å, where Mg had 5 O at 2.00 to 2.13 Å and 1 F at 2.15 Å (of which 3 O are now 2.63 to 3.38 Å away and 1 F is now 2.66 Å away), and lies 1.2 Å off the site.", "Formation energy, not settled: 0.77 eV with the Fermi level in mid-gap (−2.48 eV at the valence-band top and −0.36 eV at the conduction-band bottom), under the conditions of growth that favour the defect most, with chemical potentials, counted from the elements at 0 K, of 0.00 eV for Fe and −3.28 eV for Mg, in equilibrium with elemental Fe, solid Mg₃(BO₃)F₃ from the Materials Project, solid Mg₅(BO₃)₃F from the Materials Project, solid Fe₃O₄ from the Materials Project and solid Mg₂B₂O₅ from the Materials Project. Where the energy is below zero, the defect would form until it had moved the Fermi level. These energies put the crystal 4 meV per atom above its competing phases of other formulas, which is within the functional's error, so it is taken as level with them, which narrows the chemical potentials' range or fixes them.", "At a charge of +1 the defect can capture an electron from the conduction-band bottom, which frees 3.50 eV. Its luminescence isn't settled, since its levels aren't, so these numbers are only for information. The atoms then move, by 1.6 amu^½ Å in mass-weighted distance, and give 1.17 eV to phonons, so the emission peaks at 2.33 eV. Of that relaxation, 0.49 eV is the correction for the cell's size, mostly for the ions' polarisation beyond it. The motion and its forces are only those within the cell. By the forces that set off that motion, the phonons' mean energy is 96 meV, and so the Huang–Rhys factor is 12. That makes the band 0.79 eV wide at half its height in the cold, and 0.81 eV at 300 K. The two states' parabolas cross 1.2 eV up, which is the classical barrier to capture without light. Any error in HSE06's gap passes into these energies.", "At a charge of 0, −1 and −3 at least one starting structure didn't settle, or rearranged the whole cell, and is left out. Where Fe has a partly filled d or f shell, its levels are less sure, since r²SCAN misplaces such a shell. That near the valence-band top, and at so high a charge, (+2/+1) may not lie in the gap at all, given the error of the correction for the cell's size. That near the conduction-band bottom, and at so high a charge, (−1/−2) may not lie in the gap at all, given the error of the correction for the cell's size."]}, "run_times": {"this_property": ["Our DFT code, r²SCAN single point (28 atoms, 32 k-points): 9 s on 4 vCPUs (AMD EPYC).", "Our DFT code, HSE06 single point with band energies (28 atoms, 24 k-points, bands at 2 k-points): 66 s on 16 vCPUs (AMD EPYC).", "Our DFT code, r²SCAN single point with band energies (28 atoms, 108 k-points, bands at 4 k-points): 21 s on 4 vCPUs (AMD EPYC).", "Our DFT code, r²SCAN DFPT Γ-point phonons, permittivity and Born charges with their ground state (28 atoms, 32 k-points, further k-points of its own for the field's response): 67 s on 16 vCPUs (AMD EPYC).", "pydefect, finite-size charge corrections, 42 runs: 2 to 4 s each on 4 vCPUs, summing to 1.8 min.", "Its runs, timed or not, include those on the perfect crystal, and any on an element, but not those behind its hull of competing phases."]}}